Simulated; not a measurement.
{"formula": "NaGaSiO4", "space_group": "P6_3", "property": "piezoelectric response", "method": {"name": "r²SCAN, from the Berry phases and stresses of strained cells, the Born charges and the vibrations at Γ, at 0 K", "program": "dft", "known_error": "In our tests of r²SCAN on three crystals like wurtzite, d₃₃ was 2 to 20% from the measured one, and a soft crystal's coefficients, or those whose electrons' and atoms' parts largely cancel, can be much further off."}, "notes": ["The coefficients are the independent ones of one domain, in Voigt's notation, with x along a and y in the plane of a and b. e is for a held strain, and d for a free crystal. Both change sign in the inverted crystal.", "The remaining notes are on the crystal's structure and ground state.", "The gap in r²SCAN is typically 20 to 30% too narrow, by our tests."], "caution": "Some of these results are doubtful; see the notes after them.", "structure": {"cell": {"a": 8.723, "c": 8.241}, "sites": [["Na", "2a", 0, 0, 0], ["Na", "2b", "1/3", "2/3", 0.0095], ["Na", "2b", "1/3", "2/3", 0.5866], ["Ga", "6c", 0.0288, 0.343, 0.3234], ["Si", "6c", 0.0257, 0.342, 0.7085], ["O", "6c", 0.0881, 0.5345, 0.7914], ["O", "6c", 0.1048, 0.2376, 0.8111], ["O", "6c", 0.1171, 0.3811, 0.5296], ["O", "6c", 0.1885, 0.7785, 0.1921]], "relaxed_in": "r²SCAN", "starting_structure": "a calculated one from the Materials Project"}, "values": {"largest_longitudinal_e_C_per_m2": 0.22, "largest_longitudinal_d_pC_per_N": 2.8, "largest_shear_d_pC_per_N": 6.3, "size_of_hydrostatic_d_pC_per_N": 1.7, "largest_longitudinal_g_mV_m_per_N": 46.5, "largest_thickness_coupling_k2_percent": 0.8, "largest_shear_thickness_coupling_k2_percent": 2.1, "largest_clamped_film_e31f_C_per_m2": 0.19, "largest_harvesting_figure_GPa": 0.64, "e_C_per_m2": {"e14": -0.05, "e15": -0.19, "e31": -0.18, "e33": 0.01}, "d_pC_per_N": {"d14": -1.7, "d15": -6.3, "d31": -1.1, "d33": 0.6}, "elastic_constants_GPa": {"C11": 118, "C12": 46.6, "C13": 19.4, "C33": 89.9, "C44": 30.7}}, "ground_state": {"method": "r²SCAN", "program": "dft", "energy_above_hull_meV_per_atom": 0, "magnetic_order": "none"}, "notes_on_the_results": {"notes": ["The longitudinal e is largest in size along any direction 55° from c, at −0.22 C/m². Of that, −0.01 comes from the electrons with the atoms held, and −0.21 from the atoms' shifts, to which the vibration at 135 cm⁻¹ (76% Na and 14% O, by kinetic energy) gives −0.18.", "A plate's most nearly longitudinal thickness vibration has a coupling k² of up to 0.8%, with the plate's normal along any direction 50° from c. Along it, the static permittivity with the cell held is 6.6, and the stiffness against stretching is 95 GPa. A shear thickness vibration's k² is up to 2.1%, with the normal along any direction normal to c. Its motion is along (x, y, z) = (0.00, 0.00, 1.00) if the normal lies along x, with an e of 0.19 C/m² in size and a stiffness at zero field of 30.7 GPa. The static permittivity along that normal is 6.5.", "In a film that its substrate holds in the plane, the transverse coefficient e₃₁,f, which is the charge on its faces for a stretch in the plane, is up to 0.19 C/m² in size, with the film's normal along any direction 60° from c. With that normal, e₃₁,f is +0.19 C/m² for a stretch along (x, y, z) = (−0.49, −0.18, 0.85) if the normal lies between x and z, against −0.03 for one across that. Of the +0.19, −0.01 comes from the electrons with the atoms held, and +0.20 from the atoms' shifts, to which the vibration at 297 cm⁻¹ (63% O and 34% Ga, by kinetic energy) gives +0.15. The harvesting figure e₃₁,f²/ε is up to 0.64 GPa, with the normal along any direction 60° from c, where the film's relative permittivity is 6.6.", "In size, the largest longitudinal d is 2.8 pC/N, along any direction 56° from c. The largest voltage coefficient g of a plate with electrodes on its faces, which is d over the free crystal's permittivity, both along its normal, is 46.5 mV m/N, along any direction 56° from c. The largest shear coefficient of any cut is 6.3 pC/N in size, with the field along any direction normal to c, and the shear in a plane that contains the field. The hydrostatic coefficient, which is the polarisation that an equal pressure on all sides gives, is 1.7 pC/N in size. For a field along the polar axis, in whichever sense gives the larger result, the least of the three principal strain coefficients is −0.6 pC/N. That is no further from zero than its error of 0.8 pC/N, so its sign isn't settled."]}, "run_times": {"this_property": ["r²SCAN DFPT Γ-point phonons, permittivity and Born charges with their ground state (42 atoms, 3×3×3 k-mesh, further k-points of its own for the field's response): 2.0 min on 16 vCPUs (AMD EPYC).", "r²SCAN single point with Berry-phase polarisation, 3 runs (42 atoms, 3×3×3 k-mesh): 31 to 36 s each on 4 vCPUs (Intel Xeon), summing to 98 s.", "r²SCAN single point with Berry-phase polarisation, 2 runs (42 atoms, 3×3×3 k-mesh): 10 to 29 s each on 16 vCPUs.", "Together these used 49 vCPU-minutes."]}}